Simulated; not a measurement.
{"formula": "CaNiO3", "space_group": "P6_3/mmc", "property": "band gap", "method": {"name": "HSE06, without phonons or spin–orbit coupling, but for the values that name the coupling", "program": "dft", "known_error": "In our tests on eight compounds of Cr, Fe, Co or Ni without moments, HSE06's gap was always wider than the measured one, by 0.5 to 2.3 eV, about as much as it lay above plain r²SCAN's."}, "notes": ["If this gap lies between the filled and the empty d levels of Ni, HSE06 may overstate it, since in pyrite it sets such levels over 1 eV farther apart than GW does (Zhang and Jiang, 2021, Front. Chem. 9, 747972).", "HSE06's band edges were sought on its k-mesh, at points where the ground state's bands lie at or near their edges, and where its own levels pointed to a narrower gap. So a place that symmetry doesn't fix is usually taken from those bands, and is only rough.", "Coordinates of k are in the reciprocal axes of the conventional cell."], "values": {"band_gap_eV": 2.85, "gap_type": "indirect", "valence_top_at": "Γ", "conduction_bottom_at": "near k = (0.5, 0, 0.39)", "least_direct_gap_eV": 3.12, "least_direct_gap_at": "near k = (0.5, 0, 0.34)", "band_gap_with_spin_orbit_eV": 2.85}, "structure": {"cell": {"a": 5.165, "c": 4.72}, "sites": [["Ca", "2c", "1/3", "2/3", 0.25], ["Ni", "2a", 0, 0, 0], ["O", "6h", 0.8406, 0.6812, 0.25]], "relaxed_in": "r²SCAN+U (U = 2.4 eV on Ni)", "starting_structure": "a calculated one from the Alexandria database"}, "ground_state": {"method": "r²SCAN+U", "program": "dft", "energy_above_hull_meV_per_atom": 82, "band_gap_eV": 1.61, "magnetic_order": "none"}, "notes_on_the_results": {"notes": ["Spin–orbit coupling doesn't change the gap in r²SCAN on this structure, and so is taken not to change HSE06's.", "The remaining notes are on the crystal's structure and ground state.", "Another structure of this formula, one from our own calculations in space group P6_322, lies 71 meV per atom below the crystal."]}, "run_times": {"this_property": ["HSE06 single point with band energies (10 atoms, 5×5×5 k-mesh, bands at 7 k-points): 17 s on 16 vCPUs (AMD EPYC).", "r²SCAN single point, 2 runs (10 atoms): 6 s (5×5×5 k-mesh) and 9 s (392 k-points) on 4 vCPUs (AMD EPYC).", "r²SCAN single point with band energies, 2 runs (10 atoms, 5×5×5 k-mesh): 10 s (bands at 31 k-points) and 12 s (bands at 70 k-points) on 4 vCPUs (AMD EPYC).", "r²SCAN+SOC single point with band energies (10 atoms, 5×5×5 k-mesh, with a search for the band edges over many further k-points): 9 s on 16 vCPUs (AMD EPYC).", "Together these used 9.4 vCPU-minutes.", "Of these, the runs added for a hybrid functional (methods run: HSE06) used 4.5 vCPU-minutes.", "Of these, the runs added for a study of the band edges with spin–orbit coupling (methods run: r²SCAN, r²SCAN+SOC) used 4.9 vCPU-minutes.", "A calculation may also rest on runs that weren't added for it."]}}